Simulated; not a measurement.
{"what": "Modifying a surface, as before an etch: added HBr, on bare monoclinic WO₃(001)", "coverage": "4 HBr molecules in the cell, which is 3.7 per nm², or 2 for each (1×1) cell of the unreconstructed face", "series": "The coverage changes, through 1, 2, 3, 4 and 6 in the cell.", "method": "Plane-wave PAW DFT in our DFT code, with a smooth cutoff centred on 570 eV, a Γ-centred 2×2 mesh, a dipole correction, and Gaussian smearing of 0.02 eV, extrapolated to zero. Slabs and gases were relaxed in r²SCAN+rVV10. RPBE, rev-vdW-DF2 and HSE06 are single points on the r²SCAN+rVV10 structures and lattice, and of those only rev-vdW-DF2 has dispersion. The cell keeps the untreated lattice, so a modified layer can be strained. Energies have no zero-point, thermal or spin–orbit terms, and none is a barrier. Each slab's energy had a search for lower electronic states, spin-polarised ones included (a lighter one in HSE06). Each gas is the lowest of a few shapes, in each functional's own lowest spin, which needn't be the measured ground state.", "starting_surface": "W₃₂O₉₆, over 108.5 Å². The slab was cut from the bulk crystal, with 4 layers of octahedra, of which the lowest 2 are held. Half of the outer W keep their upright O. Its back is bare and relaxed. The crystal's relaxed lattice is up to 2.5% from the measured one (Acta Cryst. B 25, 1420), and the slab's W planes lie 3 to 4% further apart than in that relaxed crystal.", "search": "Basin hopping with short anneals, on the learned potentials PET-MAD-XS and PET-MAD-S (1.6), which have no spin, tried 8,126 structures, with the added atoms on the surface, in its bonds and beneath it. The lowest structures with other added elements were also tried here, first on a learned potential. The surface's own atoms could move, but none was added or lost. A structure didn't count if a molecule had come off (but for a hydride that hydrogen bonds hold), if two like added atoms had bonded, if one lay among the held atoms, or if it stood over 6 Å above the starting top. DFT calculated 17 of them and relaxed 14, with PET-MAD-S choosing the optimiser's steps. The lowest in this cell needn't be the real surface's form, nor one that it can reach.", "known_errors": "This surface's values haven't been checked against measurements. On elemental metals, r²SCAN+rVV10 overbound 14 measured adatoms by a mean 12% of their bonds (0.41 eV), and RPBE erred by 5%. Against nine measured enthalpies of reactions among main-group gases, the bare electronic energies were off by a mean 2% (0.16 eV) in r²SCAN+rVV10, 8% in RPBE, 5% in rev-vdW-DF2 and 2% in HSE06. Against four of tungsten's fluorides, which also lack spin–orbit coupling, r²SCAN+rVV10 overbound by a mean 7% (0.9 eV). Removal energies haven't been checked against measurements, and aren't etch rates. They can jump by several eV between coverages, with how well the hole heals. Of about 1,600 whose remaining atoms another calculation also reached, a fifth were over 10% lower with the rest in its lowest known form. RPBE's removal energies can be far below the others'. In one test each on Si, TiN and HfO₂, relaxing the slabs in RPBE at its own volume raised them by 1, 5 and 19% (up to 0.65 eV), which closed under a fifth of that difference. A second search, twice as hard and from another seed, ended over 0.05 eV a cell above or below the first in 3 of 78 plain overlayers, and in 33 of 76 rebuilt layers. Those 33 differed by a median 3% of the mean reaction energy (0.04 eV), and four by over 10%. On the same structures and one k-point, VASP differed from our DFT code by a mean 0.7% in both 173 reaction energies (0.01 eV) and 100 removal energies (0.03 eV).", "lowest_structure_in_r²SCAN+rVV10": "The added atoms lie on the surface, and break none of its back bonds. Still whole: 0 of the 4 HBr.", "reaction_energies_eV (negative is downhill)": [{"reaction": "HBr(g) → HBr(surface, split or whole)", "mean_from_the_starting_surface": {"r²SCAN+rVV10": -1.0, "RPBE": 0.07, "rev-vdW-DF2": -0.81, "HSE06": -0.48}, "methods_on_its_sign": "they disagree, though the two with dispersion agree", "mean_from_3_to_4_in_the_cell": {"r²SCAN+rVV10": -1.03, "RPBE": 0.23, "rev-vdW-DF2": -0.81, "HSE06": -0.44}}], "taking_off_an_atom": {"about": "The energy to take one atom of the surface into the gas, alone or with ligands from within 5 Å. PET-MAD-S ranked up to 12 unlike atoms that have enough within that reach, mostly with only their own and the nearest others, and DFT relaxed what the easiest of those left behind. That had no further search, so each value is an upper bound on its reaction's energy in this cell. A lone atom was taken from a modified site. Bonds and moves are net changes, since a like atom can drop into the hole. Only these products were tried.", "from_this_surface": [{"leaves_as": "WO₂Br₂(g)", "its_unpaired_electrons_in_r²SCAN+rVV10": 0, "energy_eV": {"r²SCAN+rVV10": 4.17, "RPBE": 0.63, "rev-vdW-DF2": 3.53, "HSE06": 2.5}, "methods_on_the_sign": "they agree", "bonds_cut": {"W–O": 6, "W–Br": 2}, "net_bonds_gained_by_the_rest": {"W–O": 1}, "its_ligands": "It had 2 of its 4 ligands, and took 2 from other atoms.", "atoms_tried": 2, "largest_move_of_the_rest_Å": 2.98}, {"leaves_as": "H₂O(g)", "its_unpaired_electrons_in_r²SCAN+rVV10": 0, "energy_eV": {"r²SCAN+rVV10": 2.33, "RPBE": 1.28, "rev-vdW-DF2": 2.09, "HSE06": 1.93}, "methods_on_the_sign": "they agree", "bonds_cut": {"W–O": 2, "O–H": 2}, "net_bonds_gained_by_the_rest": {"W–Br": 1}, "its_ligands": "It had none of its 2 ligands, and took 2 from other atoms.", "atoms_tried": 8, "largest_move_of_the_rest_Å": 2.02}]}, "the_modified_layer": {"about": "All in r²SCAN+rVV10, as means over each group. For the surface's own atoms, two numbers are the values before and after the modification. Bonds are judged by distance. A back bond joins two of the starting surface's atoms, other than H and terminal groups, and counts as broken once it's 25% longer or another atom has gone into it. ICOHP (more negative for a stronger covalent bond, and not a bond energy) and the bond order ICOBI come from our DFT code's own, still provisional projection, and compare only between bonds of the same elements. Bader's charges are left out where their basins are in doubt. Löwdin's depend on the projection, and show only trends.", "added_atoms": [{"atoms": "4 Br, bonded to 1 W", "height_over_those_Å": 2.64, "Bader_charge_e": -0.51, "Löwdin_charge_e": -0.34, "Br–W": {"length_Å": 2.65, "ICOHP_eV": -2.91, "ICOBI": 0.53}}, {"atoms": "4 H, bonded to 1 O", "height_over_those_Å": 0.36, "Bader_charge_e": 0.62, "Löwdin_charge_e": 0.38, "H–O": {"length_Å": 1.005, "ICOHP_eV": -8.49, "ICOBI": 0.66}}], "lowest_and_highest_added_atom_over_the_starting_top_Å": [0.1, 0.19], "mean_distance_to_the_nearest_like_added_atom_Å": {"Br": 4.91, "H": 4.89}, "the_surface's_atoms": [{"atoms": "4 O, bonded to 1 H of the added atoms", "rise_Å": -0.25, "Bader_charge_e": [-0.79, -1.07], "change_of_Löwdin_charge_e": -0.14}, {"atoms": "4 W, bonded to 1 Br of the added atoms", "rise_Å": -0.04, "Bader_charge_e": [3.13, 3.07], "change_of_Löwdin_charge_e": -0.13, "back_bonds_an_atom": {"before": 5.0, "kept": 5.0}, "kept_back_bonds": {"to": "O", "length_Å": [1.851, 1.888], "ICOHP_eV": [-7.78, -7.25], "ICOBI": [1.023, 0.94]}}], "broken_back_bonds_in_the_cell": 0}, "levels_eV": {"about": "The edges are the highest filled and lowest empty levels on the mesh, from the vacuum over the top face. The whole slab's are often states of its untreated back, so the upper half's take only levels with a third or more of their weight above about the starting slab's middle, and can jump by 1 eV or more as a level crosses that share. They are a thin slab's, which may be surface states, and aren't the bulk's ionisation energy or electron affinity.", "edges": {"r²SCAN+rVV10": {"before": {"whole_slab": [-8.25, -6.91], "upper_half": [-8.25, -6.83]}, "after": {"whole_slab": [-7.69, -7.39], "upper_half": [-7.69, -6.62]}}, "HSE06": {"before": {"whole_slab": [-9.0, -6.79], "upper_half": [-9.0, -6.71]}, "after": {"whole_slab": [-8.21, -7.32], "upper_half": [-8.21, -6.51]}}}, "rise_of_the_vacuum_level_over_the_held_atoms'_potential": {"r²SCAN+rVV10": 0.46, "RPBE": 0.44, "rev-vdW-DF2": 0.33, "HSE06": 0.51}}, "other_structures": {"others_that_r²SCAN+rVV10_relaxed_to_within_0.01_to_0.2_eV_a_cell": 6, "some_with_other_sites_or_bonds (which needn't be the next lowest)": [{"r²SCAN+rVV10_energy_above_this_one_eV_a_cell": 1.53, "added_atoms": "4 Br bonded to 1 W; 4 H bonded to 1 O. Broken bonds of the surface's own: 1."}]}, "structure": {"about": "Relaxed in r²SCAN+rVV10, in Cartesian Å, and without its 100 deepest atoms.", "cell": [[10.416, 0.0, 0.0], [-0.042, 10.416, 0.0], [0.0, 0.0, 35.0]], "added": ["Br 4.40 6.45 18.04", "Br 9.63 1.24 18.04", "Br 4.71 0.93 18.03", "Br 9.90 6.14 18.03", "H 0.70 2.72 17.95", "H 5.89 7.92 17.95", "H 1.01 7.61 17.95", "H 6.24 2.40 17.95"], "others": ["O 1.39 3.35 17.59", "O 6.58 8.56 17.59", "O 1.61 8.32 17.58", "O 6.84 3.11 17.58", "O 8.01 5.05 15.97", "O 2.78 10.26 15.97", "O 7.94 10.31 15.91", "O 2.75 5.10 15.91", "W 6.87 3.68 15.86", "W 1.64 8.89 15.86", "W 7.07 8.74 15.86", "W 1.88 3.53 15.86", "O 0.10 9.80 15.82", "O 5.33 4.59 15.82", "O 8.49 7.66 15.81", "O 3.30 2.46 15.81", "W 4.31 6.29 15.39", "W 9.54 1.08 15.39", "W 9.67 6.08 15.39", "W 4.48 0.87 15.39", "O 0.20 4.54 15.38", "O 5.38 9.75 15.38", "O 8.44 2.50 15.38", "O 3.21 7.71 15.38", "O 0.69 1.99 15.37", "O 5.88 7.19 15.37", "O 0.65 7.22 15.31", "O 5.88 2.01 15.31"]}, "run_times": ["r²SCAN+rVV10 relaxation of the starting surface in our DFT code, with other functionals' single points (128 atoms): 674 s on 16 vCPUs (AMD EPYC).", "r²SCAN+rVV10 relaxations of a gas in our DFT code, with other functionals' single points, 3 runs (2 to 5 atoms): 236 to 800 s each on 8 vCPUs (AMD EPYC, AMD EPYC 9755).", "relaxations with the treatment undone, on the learned potential PET-MAD-S (1.6): 33 s on 16 vCPUs (Intel Xeon 6975P-C).", "HSE06 single points in our DFT code, from r²SCAN+rVV10's states, 2 runs (128 to 133 atoms): 51 to 148 s each on one H100.", "basin hopping on the learned potentials PET-MAD-XS and PET-MAD-S (1.6), 2 runs (136 atoms): 1,857 to 3,234 s each on 16 vCPUs (AMD EPYC, Intel Xeon).", "r²SCAN+rVV10 relaxations of a coverage's candidates in our DFT code, with other functionals' single points, 2 runs (136 atoms): 2,376 to 6,300 s each on 16 vCPUs (AMD EPYC, Intel Xeon 6975P-C).", "relaxations with a learned potential, and not DFT (136 atoms): 1 s on one shared H100.", "r²SCAN+rVV10 relaxations of the surfaces that products leave behind, in our DFT code, with other functionals' single points (133 atoms): 9,261 s on 16 vCPUs (Intel Xeon 6975P-C)."]}